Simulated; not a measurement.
{"formula": "MgHgTe2", "space_group": "I-42d", "property": "large polarons", "method": {"name": "r²SCAN+rVV10, by Fröhlich's model and Feynman's solution of it, from the band masses, the Born charges and the vibrations at Γ, with the response to a field in r²SCAN", "program": "dft", "known_error": "In our tests on six simple semiconductors and halides, the electrons' coupling lay within 20% of the value that follows from measurements in five (listed by Devreese, arXiv:cond-mat/0004497) and was half of it in CuCl (whose measured phonon we took from memory), and holes, edges of d or f bands and compounds of Pb, Bi or Po weren't tested."}, "notes": ["Spin–orbit coupling is left out. Where an edge is made of the levels of Hg or Te, other than s levels, it can change that carrier's mass severalfold, and the other values change with the mass.", "Masses are in electron masses, at the polar phonons' energy from each band edge, and α is the Fröhlich coupling. The model leaves out short-range forces, which can trap a carrier whatever its α.", "The remaining notes are on the crystal's structure and ground state.", "The gap in r²SCAN+rVV10 is typically 20 to 30% too narrow, by our tests.", "With spin–orbit coupling a gap in r²SCAN+rVV10 is usually too narrow, so it needn't be nearer the real one than the gap without."], "caution": "Some of these results are doubtful; see the notes after them.", "values": {"electron_frohlich_coupling": null, "electron_polaron_binding_meV": null, "electron_polaron_mass_m_e": null, "hole_frohlich_coupling": null, "hole_polaron_binding_meV": null, "hole_polaron_mass_m_e": null, "mean_longitudinal_polar_phonon_meV": null}, "structure": {"cell": {"a": 6.464, "c": 13.029}, "sites": [["Mg", "4a", 0, 0, 0], ["Hg", "4b", 0, 0, 0.5], ["Te", "8d", 0.2431, 0.25, 0.125]], "relaxed_in": "r²SCAN+rVV10", "starting_structure": "a calculated one from the Alexandria database"}, "ground_state": {"method": "r²SCAN+rVV10", "program": "dft", "energy_above_hull_meV_per_atom": 15, "magnetic_order": "none"}, "notes_on_the_results": {"notes": ["A polar vibration is so soft that the coupling depends on small errors in the forces. The lowest polar one lies at 23 cm⁻¹, and its kinetic energy is 72% Hg and 26% Te. Adding (2.5 meV)² to the square of each vibration's energy changes the coupling by more than our limit of 8%.", "ε∞ is 7.62 and ε₀ is 12.8, and 1/ε∞ − 1/ε₀, as a mean over directions, is 0.0530. The longitudinal polar modes that screen most lie between 5 and 33 meV. One mean stands for them only roughly. Of all this, only ε∞ counts as a value.", "Electrons, at Γ: the conductivity mass is 0.12, and α uses ⟨√m⟩² = 0.12. Summed over the polar modes, α is 0.60, and with a mean phonon of 15 meV the length √(ħ/2mω) is 46.1 Å. The polaron is bound by 9.0 meV, and its mass is 0.14. None of these numbers for the electrons counts as a value, since they rest on that soft vibration.", "Holes, at Γ: the conductivity mass is 0.55, and α uses ⟨√m⟩² = 0.59, over 3 bands. Summed over the polar modes, α is 1.32, and with a mean phonon of 15 meV the length √(ħ/2mω) is 20.9 Å. The polaron is bound by 19.9 meV, and its mass is 0.73. With the band's anisotropy, the coupling is taken to add to the polaron's mass as α = 1.56 would in a round band. By direction and band, the masses run from about 0.11 to 1.5 or more, so one mass stands for them only roughly. None of these numbers for the holes counts as a value, since they rest on that soft vibration.", "With so narrow a calculated gap, ε∞ and a light band's mass can be far off, and the polarons' values with them."]}, "run_times": {"this_property": ["r²SCAN+rVV10 finite-difference Γ-point phonons with their ground state (8 atoms, 75 k-points): 50 s on 16 vCPUs (AMD EPYC).", "r²SCAN DFPT permittivity and Born charges with their ground state (8 atoms, 75 k-points, further k-points of its own for the field's response): 27 s on 16 vCPUs (AMD EPYC).", "r²SCAN+rVV10 single point with band energies (8 atoms, 32 k-points, bands at 49 k-points): 19 s on 4 vCPUs (AMD EPYC).", "Together these used 22 vCPU-minutes."]}}